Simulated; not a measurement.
{"formula": "HfZr2Rh2PdAl3", "space_group": "Amm2", "property": "Bader charges", "method": {"name": "r²SCAN, with Bader's analysis of the density", "program": "our DFT code", "known_error": "In our tests on over 100 crystals, our DFT code's and VASP's mean charges of an element differed by 0.01 e in the median, and by about 0.3 e at most, in perchlorates, where our DFT code's match a calculation with all the electrons."}, "notes": ["A Bader charge is not an oxidation state: in a salt it's usually smaller, and in an alloy it also counts how the atoms share the space.", "Our own script averages the atoms' charges, and gives any maximum of the density on a bond between two like atoms of a non-metal or metalloid to those atoms.", "Electrons between the atoms, as in an electride, count as an atom's unless the density has a maximum there.", "The values leave out spin–orbit coupling."], "values": {"mean_charges_e": {"Hf": 1.62, "Zr": 1.59, "Rh": -2.56, "Pd": -3.01, "Al": 1.11}, "mean_basin_volumes_Å3": {"Hf": 14.1, "Zr": 14.1, "Rh": 26.1, "Pd": 28.3, "Al": 10.7}}, "structure": {"cell": {"a": 3.444, "b": 12.448, "c": 7.22}, "sites": [["Hf", "2a", 0, 0, 0], ["Zr", "4d", 0, 0.2042, 0.3879], ["Rh", "4e", 0.5, 0.1654, 0.0915], ["Pd", "2a", 0, 0, 0.5932], ["Al", "2b", 0.5, 0, 0.3314], ["Al", "4e", 0.5, 0.1297, 0.7232]], "relaxed_in": "r²SCAN", "starting_structure": "a calculated one from the Open Quantum Materials Database"}, "ground_state": {"method": "r²SCAN", "program": "our DFT code", "energy_above_hull_meV_per_atom": 4, "magnetic_order": "none"}, "run_times": {"this_property": ["Our DFT code, r²SCAN single point with Bader charges (9 atoms, 576 k-points): 48 s on 4 vCPUs (AMD EPYC)."]}}